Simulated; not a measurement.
{"formula": "K2B12H12", "space_group": "Fm-3", "property": "relaxed structure and formation energy", "method": {"name": "r²SCAN", "program": "dft", "known_error": "On compounds other than oxides and halides in our tests, it missed measured formation enthalpies by 0.06 eV per atom and volumes by 1.6% on average. Its competing phases and elements may have used one too. Put on one zero, their energies agreed within 0.13 meV per atom in nine of ten, but about one magnetic run in fifty ended in another state."}, "notes": ["A learned potential took the relaxation's first steps, and DFT finished it. No distortion of lower symmetry was looked for, except any that an order of spins or orbitals brings, so the crystal may be unstable against one.", "The hull is built from a list of measured and predicted phases of these elements, in the same method. Most of those were relaxed by a learned potential and then loosely by DFT, which in a few left the potential's cell as it was.", "The formation energy leaves out zero-point energy, which matters with so much hydrogen.", "The formation energy is relative to bcc K, α-rhombohedral B and H₂ molecules.", "Our list of phases has no other structure of this formula, so none was compared.", "The gap in r²SCAN is typically 20 to 30% too narrow, by our tests."], "structure": {"cell": {"a": 10.551}, "sites": [["K", "8c", 0.25, 0.25, 0.25], ["B", "48h", 0, 0.0837, 0.1363], ["H", "48h", 0, 0.1414, 0.2339]], "relaxed_in": "r²SCAN", "before_relaxation": {"source": "a measured one from the Crystallography Open Database", "space_group": "Fm-3", "cell": {"a": 10.629}, "sites": [["K", "8c", 0.25, 0.25, 0.25], ["B", "48h", 0, 0.0835, 0.1356], ["H", "48h", 0, 0.135, 0.223]]}}, "values": {"formation_energy_eV_per_atom": -0.409, "energy_above_hull_meV_per_atom": 0, "cohesive_energy_eV_per_atom": 4.41, "band_gap_eV": 6.12, "gap_is_direct": false, "least_direct_gap_eV": 6.27, "density_g_per_cm3": 1.24, "volume_Å3_per_atom": 11.29, "magnetic_order": "none", "dimensions_of_bonding": 3, "is_polar": false, "nearest_neighbours_Å": {"B–H": 1.2, "K–H": 2.88}, "neighbours": {"K": "12 H at 2.88 Å [distorted KH₁₂ icosahedron]", "B": "1 H at 1.20 Å and 5 B (1 at 1.77 and 4 at 1.78 Å)", "H": "1 B at 1.20 Å and 2 K at 2.88 Å"}, "lowest_mixture_of_other_formulas": [{"formula": "K2B10H10", "space_group": "P2_1/c", "share_of_atoms": 0.705, "formation_energy_eV_per_atom": -0.338}, {"formula": "KB21H18", "space_group": "C2", "share_of_atoms": 0.256, "formation_energy_eV_per_atom": -0.202, "structure_is_from": "the Materials Project"}, {"formula": "KBH4", "space_group": "P4_2/nmc", "share_of_atoms": 0.038, "formation_energy_eV_per_atom": -0.455, "structure_is_from": "the Materials Project"}], "energy_above_that_mixture_meV_per_atom": -101}, "measured": ["Measured at an unlisted temperature: a = 10.629 Å (Tiritiris and Schleid, Zeitschrift für anorganische und allgemeine Chemie 629, 1390, 2003; COD 1533614). The relaxed volume is 2.2% smaller. In the measured cell, the relaxed fractional coordinates put every atom but H within 0.01 Å of its measured place, and every H within 0.14 Å. A measured place of H is often rough, above all where it was found with X-rays, which hardly see H and put it too near the atom that it is bonded to.", "Measured: volume 11.55 Å³/atom (diffraction)."], "notes_on_the_results": {"notes": ["The relaxed crystal is itself among the listed phases, one from the Materials Project, and the Materials Project or the COD lists a sample in its space group.", "No moments survive from a start with parallel spins.", "The band gap is indirect, from a point near k = (1, 0.33, 0) to Γ. The least direct gap lies at Γ. Here k is in the reciprocal axes of the conventional cell."]}, "run_times": {"relaxation_and_ground_state": ["r²SCAN single point (26 atoms, 3×3×3 k-mesh, spin-polarised): 6 s on 4 vCPUs (AMD EPYC).", "r²SCAN relaxation (26 atoms, 3×3×3 k-mesh, 6 steps): 8 s on 4 vCPUs (AMD EPYC).", "r²SCAN relaxation (26 atoms, 5×5×5 k-mesh, 2 steps): 4 s on 16 vCPUs (AMD EPYC).", "r²SCAN single point with band energies, 2 runs (26 atoms, 3×3×3 k-mesh): 6 s (bands at 19 k-points) and 7 s (bands at 9 k-points) on 4 vCPUs (AMD EPYC).", "Together these used 2.9 vCPU-minutes."]}}